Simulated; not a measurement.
{"title": "On ZnF₂(110), Ga(NMe₂)₃ hands one NMe₂ to one Zn atom, and leaves with one of the surface's halogen atoms", "sort": "barrier of a ligand exchange", "process": "A model of a step in thermal atomic layer etching. Materials and reagents are varied systematically, so this pair needn't be a known or workable etch.", "equation": "F* + Ga(NMe₂)₃ → NMe₂* + GaF(NMe₂)₂", "notation": "A star marks what is bound to the surface. Each gas is the one written molecule, though some would condense or form dimers, as those of Al and Ga do strongly. NMe₂ is dimethylamide.", "surface": "ZnF₂(110). The reacting atom is one of the top Zn atoms, chosen for its low coordination. It starts with 5 F as neighbours, of which no F is terminal. Only paths that hand the ligand to that atom were searched.", "series": [{"series": "On fluorides and fluorinated surfaces, Ga(NMe₂)₃ hands one NMe₂ to a metal atom, and leaves with one of the surface's halogen atoms", "what_changes": "the surface", "here": "ZnF₂(110)"}, {"series": "On the (110) face of a rutile difluoride, Ga(NMe₂)₃ hands one NMe₂ to a metal atom, and leaves with one of the surface's halogen atoms", "what_changes": "the compound", "here": "ZnF₂"}, {"series": "On ZnF₂(110), a reagent hands one NMe₂ to one Zn atom, and leaves with one of the surface's halogen atoms", "what_changes": "the reagent", "here": "Ga(NMe₂)₃"}, {"series": "On ZnF₂(110), M(NMe₂)₃ hands one NMe₂ to one Zn atom, and leaves with one of the surface's halogen atoms", "what_changes": "the central atom M", "here": "Ga"}, {"series": "On ZnF₂(110), GaL₃ hands one L to one Zn atom, and leaves with one of the surface's halogen atoms", "what_changes": "the ligand L", "here": "NMe₂"}], "method": {"slab": "The slab was cut from the crystal, at r²SCAN+rVV10's lattice, as a stoichiometric and nonpolar one whose ending the learned potential PET-MAD chose. Both its sides were relaxed in r²SCAN+rVV10 before its lowest atoms were held. For this record DFT relaxed all but the 40 held atoms of the slab's 144 (Zn₄₈F₉₆), in a periodic cell of 13.24 by 14.13 Å at 62° (1.65 nm²) that is 27.5 Å high.", "dft": "Plane-wave PAW DFT, with a cutoff of 570 eV (around which the plane waves fade out), the Γ point alone, Gaussian smearing of 0.02 eV and a dipole correction. Each gas is one molecule in a box, at the same cutoff. Structures were converged on r²SCAN+rVV10's own forces, to 0.03 eV/Å unless a doubt says otherwise, by our optimiser, in which a learned potential only chooses the next point. Each energy is then a single point with a search for lower electronic states, magnetic ones included. The values in HSE06-D3(BJ), rev-vdW-DF2 and RPBE are such single points on r²SCAN+rVV10's structures, and not those methods' own minima or saddles. RPBE has no dispersion term, so can put a state that dispersion binds, as it does a large adsorbed molecule, far too high.", "search": "Paths were searched with the potential PET-MAD (PET-MAD-S 1.6, learned from r²SCAN without spin), with D3(BJ) added. From 48 choices of reacting atoms it relaxed 315 poses with the bonds half made, tried to climb from 60 of them to saddles, and drove the bonds from 30 other starts, and found 26 paths, repeats included. The choices were of these sorts: Ga goes to a bridging F that isn't bonded to that Zn atom; Ga goes to a bridging F of the same Zn atom. 5 of the lowest paths were then tried in the DFT run that was kept. The record gives one that runs downhill from the gas if there is one, and otherwise the lowest, preferring those without side reactions. A lower path, or another reaction altogether, may exist. Any barrier between the gas and the path's start wasn't searched for in DFT. Where a path's products lie above its saddle, it was ranked mostly by their energy in the potential. The potential also searched for deeper bound states, from about 30 starts in which the ligand had already passed. In r²SCAN+rVV10, none had a rise to the products over 0.1 eV above the path's largest.", "warnings": "The optimiser's points go through the program's interface for dynamics, which can warn of a trajectory's energy whenever the search jumps to an unrelated structure. A real change of electronic state at a given structure shows against its single point, and is then listed as a doubt."}, "known_errors": ["This sort missed our check against the temperatures at which chlorosilanes begin to exchange Cl for F on fluoride powders, which tests only an order. Over 14 cases, the path's highest point over the free reagent in r²SCAN+rVV10 put 16 of 22 like pairs (73%) in the measured order, where the mark was 75% and chance gives 50%. No other reagent or sort of surface was tested. Si(CH₃)₄, which doesn't react, lay above SiCl₄ on 5 of the 5 fluorides that have both values, where the mark was 5 of 6. No single step's measured barrier was found.", "A search with twice the effort and another seed led DFT to a highest saddle or a product over 0.1 eV lower in 8 of 28 repeated cases (by up to 1.19 eV), and to another sort of outcome in 3. On bare oxides alone, it found a lower one in 4 of 7. A finer k-mesh changed 14 cases' energies by 0.003 eV on average (0.4% of their mean size), and by at most 0.01.", "Molecules and crystals passed our check of the changes between like cases, against measured or tabulated enthalpies, which include the vibrations that these energies lack. r²SCAN+rVV10's mean errors, with their shares of the enthalpies' mean size, were 0.17 eV (5%) for 19 sublimations of halides, 0.10 eV (9%) for 13 gaseous dimers and adducts, 0.31 eV (33%) for 9 gas reactions that each exchange two to four F for Cl (half of it from InF₃ alone) and 0.33 eV (35%) for 4 reactions that form gaseous acetylacetonates. In the first two groups its values mostly lie above the enthalpies. On r²SCAN+rVV10's structures the four shares were 4, 8, 50 and 52% in HSE06-D3(BJ); 11, 10, 39 and 46% in rev-vdW-DF2; 43, 42, 41 and 53% in RPBE; 4, 5, 35 and 24% in ωB97M-V.", "Energies are electronic ones, extrapolated to no smearing, with no zero-point, thermal or entropy terms and no spin–orbit coupling. They hold for this slab and coverage, and the slab's size wasn't varied for this case."], "doubts": ["Some of these results are doubtful; see the notes after them."], "reacting_bonds": {"site_and_mechanism": "Ga goes to a bridging F that isn't bonded to that Zn atom", "bonds_to_form": ["N155–Zn43", "Ga145–F130"], "bonds_to_break": ["Ga145–N155"]}, "outcome": "No saddle was found on this path. The atoms were dragged into the product's bonding, and fell out of it when they were let go. So as far as it was followed, the step needs only the rise to the products apart. The rest of the way to the gas wasn't calculated.", "values": [{"quantity": "rise with no saddle", "definition": "The energy of the products apart less that of the adsorbed complex. r²SCAN+rVV10 found no saddle on the way. The other methods didn't test for one.", "eV": {"r²SCAN+rVV10": 4.04, "HSE06-D3(BJ)": 3.74, "rev-vdW-DF2": 3.45, "RPBE": 1.61}, "agreement": "The slab's 3 methods with dispersion span 0.59 eV, or 15% of r²SCAN+rVV10's value."}, {"quantity": "adsorption energy", "definition": "The energy of the adsorbed complex less that of the reactants apart. It's negative where the gas binds. That state is a chemically bound adduct, with Ga145–F130 formed. Only places near the reacting sites were searched.", "eV": {"r²SCAN+rVV10": -2.94, "HSE06-D3(BJ)": -2.55, "rev-vdW-DF2": -2.41, "RPBE": -0.18}, "agreement": "The slab's 3 methods with dispersion agree on the sign, and span 0.53 eV, or 18% of r²SCAN+rVV10's value. RPBE, without dispersion, has the same sign as r²SCAN+rVV10."}, {"quantity": "reaction energy", "definition": "The energy of the products apart less that of the reactants apart. It's negative where the step releases energy. The surface after was relaxed from this path's end, and may not be in its lowest form.", "eV": {"r²SCAN+rVV10": 1.11, "HSE06-D3(BJ)": 1.19, "rev-vdW-DF2": 1.04, "RPBE": 1.43}, "agreement": "The slab's 3 methods with dispersion agree on the sign, and span 0.15 eV, or 14% of r²SCAN+rVV10's value. RPBE, without dispersion, has the same sign as r²SCAN+rVV10."}, {"quantity": "reaction energy once the surface has settled", "definition": "The same equation's energy, with the surface after in the lowest form that a separate search found for the ligand on that atom. It was relaxed by DFT, at a cutoff of 570 eV throughout, and no path to it was calculated. This record's doubts don't cover that form.", "eV": {"r²SCAN+rVV10": 0.23, "rev-vdW-DF2": 0.21, "RPBE": 0.88, "HSE06-D3(BJ)": 0.44, "ωB97M-V": 0.24}, "agreement": "The slab's 4 methods with dispersion agree on the sign, and span 0.23 eV, or 100% of r²SCAN+rVV10's value. RPBE, without dispersion, has the same sign as r²SCAN+rVV10."}], "notes": ["DFT also converged a saddle of a proposed path, at -2.29 eV from the reactants apart, which isn't on the path that is given."], "states": {"about": "All of these are r²SCAN+rVV10's, unless a key names another method. An atom's number is its place in the cell, and a bonded neighbour is any atom within about 1.3 times the sum of the covalent radii, which at a saddle can be a mere contact. Energies count from the surface before the step, with any arriving gas far away. A slab's gap and edges are those of the whole thin slab at its k-points, surface states and underside included, so they aren't the material's own. Where a molecule has no bound empty level, its LUMO is a state of its box. The dipole is the whole cell's, and is positive where its positive end is on top.", "in_order": [{"state": "the surface before the step", "is": "a minimum", "bonded_neighbours_Å": {"Zn43": "F87 1.96, F100 2.00, F97 2.00, F120 2.00, F123 2.00", "F130": "Zn24 1.93, Zn22 1.93"}, "bader_charges_e": {"Zn43": 1.52, "F130": -0.75}, "gap_eV": {"r²SCAN+rVV10": 3.8, "HSE06-D3(BJ)": 5.56}, "band_edges_from_the_vacuum_eV": {"r²SCAN+rVV10": {"highest_filled": -8.33, "lowest_empty": -4.53}, "HSE06-D3(BJ)": {"highest_filled": -9.63, "lowest_empty": -4.06}}, "dipole_e_Å": -0.01}, {"state": "the arriving gas", "is": "a molecule of GaC₆H₁₈N₃", "lengths_Å": {"Ga145–N155": 1.81}, "bonded_neighbours_Å": {"Ga145": "N146 1.81, N155 1.81, N164 1.81", "N155": "C157 1.44, C156 1.44, Ga145 1.81"}, "bader_charges_e": {"Ga145": 1.65, "N155": -1.27}, "homo_lumo_gap_eV": {"r²SCAN+rVV10": 4.29, "HSE06-D3(BJ)": 4.8}}, {"state": "the adsorbed complex", "is": "a minimum off the path, the lowest that was found with the gas whole, which may lie at another site", "energy_eV": -2.94, "lengths_Å": {"Ga145–N155": 1.98, "Ga145–F130": 1.96, "N146–Zn43": 2.03}, "bonded_neighbours_Å": {"Zn43": "N146 2.03, F123 2.04, F120 2.09, F100 2.09, F87 2.09, F97 2.12", "F130": "Ga145 1.96, Zn24 2.02", "Ga145": "N164 1.83, N146 1.96, N155 1.98, F130 1.96", "N146": "C147 1.48, C148 1.48, Ga145 1.96, Zn43 2.03", "N155": "C156 1.49, C157 1.49, Ga145 1.98, Zn44 2.06"}, "bader_charges_e": {"Zn43": 1.44, "F130": -0.78, "Ga145": 1.77, "N146": -1.21, "N155": -1.19, "sum over the atoms from the gas": 0.32}, "gap_eV": {"r²SCAN+rVV10": 1.19, "HSE06-D3(BJ)": 2.3}, "dipole_e_Å": 0.71, "other_bonds_since_the_reactants": "Zn43–N146 and Zn44–N155 formed, and Zn22–F130 parted"}, {"state": "the path's start", "is": "a minimum", "energy_eV": -2.44, "lengths_Å": {"N155–Zn43": 2.04, "Ga145–F130": 2.04, "Ga145–N155": 1.97}}, {"state": "the path's end", "is": "no minimum, but the point to which the atoms were dragged", "energy_eV": 0.92, "lengths_Å": {"N155–Zn43": 1.91, "Ga145–F130": 1.76, "Ga145–N155": 4.09}, "other_bonds_since_the_reactants": "Zn44–H160 formed, and Zn22–F130 and Zn24–F130 parted"}, {"state": "the surface after the step", "is": "a minimum", "lengths_Å": {"N155–Zn43": 1.9}, "bonded_neighbours_Å": {"Zn43": "N155 1.90, F120 2.10, F87 2.11, F123 2.14, F97 2.15, F100 2.18", "N155": "C156 1.41, C157 1.46, Zn43 1.90"}, "bader_charges_e": {"Zn43": 1.4, "N155": -1.17}, "gap_eV": {"r²SCAN+rVV10": 0.52, "HSE06-D3(BJ)": 1.48}, "band_edges_from_the_vacuum_eV": {"r²SCAN+rVV10": {"highest_filled": -4.94, "lowest_empty": -4.42}, "HSE06-D3(BJ)": {"highest_filled": -5.46, "lowest_empty": -3.98}}, "dipole_e_Å": 0.1, "other_bonds_since_the_reactants": "Zn44–H160 formed"}, {"state": "the leaving gas", "is": "a molecule of GaC₄H₁₂N₂F", "lengths_Å": {"Ga145–F130": 1.76}, "bonded_neighbours_Å": {"F130": "Ga145 1.76", "Ga145": "F130 1.76, N146 1.79, N164 1.79"}, "bader_charges_e": {"F130": -0.75, "Ga145": 1.75}, "homo_lumo_gap_eV": {"r²SCAN+rVV10": 4.14, "HSE06-D3(BJ)": 4.94}}]}, "structures": {"about": "Positions in Å of the reacting groups and the atoms that hold them, with the vacuum along +z. The minima and saddles are r²SCAN+rVV10's. The slab is periodic in its plane, so two bonded atoms may be printed a cell apart.", "the path's start": "Zn22 13.29 4.63 13.88; Zn24 13.28 7.82 13.86; Zn43 10.01 6.30 14.11; Zn44 9.97 9.38 13.77; F87 9.87 6.23 11.98; F97 11.27 4.64 13.82; F100 11.29 7.90 13.60; F120 8.75 4.67 14.03; F123 8.69 7.88 13.85; F130 12.97 6.21 15.20; Ga145 11.80 5.81 16.83; N146 12.79 6.64 18.12; C147 12.42 6.46 19.51; C148 13.64 7.79 17.91; H149 11.77 5.60 19.63; H150 11.90 7.34 19.92; H151 13.31 6.30 20.13; H152 14.56 7.69 18.52; H153 13.17 8.74 18.20; H154 13.94 7.88 16.87; N155 10.23 6.74 16.09; C156 10.45 8.18 16.34; C157 9.02 6.36 16.87; H158 11.38 8.54 15.91; H159 10.50 8.37 17.42; H160 9.58 8.77 15.98; H161 8.19 7.03 16.62; H162 9.22 6.45 17.95; H163 8.70 5.35 16.66; N164 11.43 4.05 17.19; C165 10.45 3.22 16.55; C166 12.38 3.27 17.96; H167 9.90 2.60 17.27; H168 10.93 2.50 15.85; H169 9.69 3.82 16.03; H170 11.87 2.77 18.80; H171 13.15 3.92 18.37; H172 12.86 2.50 17.34", "the surface after the step": "Zn22 13.28 4.48 13.74; Zn24 13.28 7.99 13.64; Zn43 10.01 6.26 14.09; Zn44 9.93 9.34 13.93; F87 9.91 6.19 11.99; F97 11.31 4.57 13.81; F100 11.33 7.91 13.55; F120 8.73 4.60 13.99; F123 8.65 7.86 13.67; N155 10.21 6.69 15.94; C156 10.53 8.03 16.25; C157 9.19 6.16 16.83; H158 11.54 8.32 15.96; H159 10.40 8.27 17.31; H160 9.82 8.84 15.76; H161 8.24 6.71 16.79; H162 9.54 6.18 17.87; H163 8.96 5.12 16.58"}, "notes_on_the_results": {"doubts": ["Another proposed path, which might be lower, came to nothing in DFT. A fragment took another site first.", "This path leaves the surface 0.88 eV above its lowest form, so its reaction energy, and any rise to its products, overstate what the exchange has to cost."]}, "run_times": ["search for a molecule's low forms with the learned potential OrbMol-v2, 2 runs (20 to 28 atoms): 96 to 105 s each on 8 vCPUs (AMD EPYC, Intel Xeon).", "search for the step's paths with the learned potential PET-MAD and D3(BJ), 2 runs (172 atoms): 6,713 to 8,799 s each on 16 vCPUs (AMD EPYC).", "r²SCAN+rVV10 relaxation, with the learned potential PET-MAD choosing the steps, 15 runs (144 to 172 atoms): 42 to 552 s each on 16 vCPUs (AMD EPYC, AMD EPYC 9755, Intel Xeon, Intel Xeon 6975P-C).", "r²SCAN+rVV10 single point, with a search for lower electronic states, 17 runs (144 to 172 atoms): 76 to 478 s each on 16 vCPUs (AMD EPYC, AMD EPYC 9755, AMD EPYC 9R45, Intel Xeon, Intel Xeon 6975P-C).", "r²SCAN+rVV10 relaxation of a molecule in the DFT code, with the learned potential PET-MAD choosing the steps (28 atoms): 31 s on 16 vCPUs (AMD EPYC).", "r²SCAN+rVV10 single point of a molecule in the DFT code, with a search for lower electronic states, 3 runs (20 to 28 atoms): 36 to 55 s each on 16 vCPUs (AMD EPYC, Intel Xeon).", "r²SCAN+rVV10 search for saddles and their ends in the DFT code, with the learned potential PET-MAD choosing the steps, 2 runs (172 atoms): 12,865 to 15,541 s each on 16 vCPUs (AMD EPYC, Intel Xeon Platinum 8488C).", "search for the lowest product with the learned potential PET-MAD and D3(BJ) (172 atoms): 1,124 s on 16 vCPUs (AMD EPYC).", "r²SCAN+rVV10 relaxation of a molecule in the DFT code, with the learned potential PET-MAD choosing the steps, 3 runs (20 atoms): 36 to 95 s each on 8 vCPUs (AMD EPYC, AMD EPYC 9755).", "r²SCAN+rVV10 single point of a molecule in the DFT code, with a search for lower electronic states, 3 runs (20 atoms): 37 to 75 s each on 8 vCPUs (AMD EPYC, AMD EPYC 9755).", "rev-vdW-DF2 single point of a molecule in the DFT code, with a search for lower electronic states, 3 runs (20 to 28 atoms): 24 to 44 s each on 16 vCPUs (AMD EPYC, Intel Xeon).", "RPBE single point of a molecule in the DFT code, with a search for lower electronic states, 3 runs (20 to 28 atoms): 15 to 16 s each on 16 vCPUs (AMD EPYC).", "HSE06-D3(BJ) single point of a molecule in the DFT code, with a search for lower electronic states, 3 runs (20 to 28 atoms): 10 to 15 s each on one H200.", "ωB97M-V single point of a molecule in the DFT code, with a search for lower electronic states, 3 runs (20 to 28 atoms): 16 to 29 s each on one H200.", "rev-vdW-DF2 single point of a molecule in the DFT code, with a search for lower electronic states, 2 runs (20 atoms): 43 to 47 s each on 8 vCPUs (AMD EPYC 9755).", "RPBE single point of a molecule in the DFT code, with a search for lower electronic states, 2 runs (20 atoms): 23 to 32 s each on 8 vCPUs (AMD EPYC 9755).", "HSE06-D3(BJ) single point of a molecule in the DFT code, with a search for lower electronic states, 2 runs (20 atoms): 12 s each on one H100.", "ωB97M-V single point of a molecule in the DFT code, with a search for lower electronic states (20 atoms): 15 s on one H100.", "rev-vdW-DF2 single point, with a search for lower electronic states, 5 runs (144 to 172 atoms): 45 to 174 s each on 16 vCPUs (AMD EPYC, AMD EPYC 9755).", "RPBE single point, with a search for lower electronic states, 5 runs (144 to 172 atoms): 37 to 115 s each on 16 vCPUs (AMD EPYC, AMD EPYC 9755).", "HSE06-D3(BJ) single point, with a search for lower electronic states, 3 runs (144 to 172 atoms): 18 to 23 s each on one H100.", "ωB97M-V single point, with a search for lower electronic states, 2 runs (144 atoms): 36 to 44 s each on one H200.", "ωB97M-V single point, with a search for lower electronic states, 2 runs (152 atoms): 48 to 55 s each on one H100.", "r²SCAN+rVV10 force constants by finite differences in the DFT code, 7 runs (28 to 172 atoms): 246 to 2,451 s each on 16 vCPUs (AMD EPYC, AMD EPYC 9755, Intel Xeon 6975P-C).", "r²SCAN+rVV10 force constants by finite differences in the DFT code, 2 runs (20 atoms): 283 to 492 s each on 8 vCPUs (AMD EPYC 9755).", "rev-vdW-DF2 single points on 2 structures in the DFT code, with a search for lower electronic states (172 atoms): 234 s on 16 vCPUs (Intel Xeon 6975P-C).", "RPBE single points on 2 structures in the DFT code, with a search for lower electronic states (172 atoms): 244 s on 16 vCPUs (AMD EPYC 9755).", "HSE06-D3(BJ) single points on 2 structures in the DFT code, with a search for lower electronic states (172 atoms): 42 s on one H100.", "search for bound states with the learned potential PET-MAD and D3(BJ) (172 atoms): 373 s on 16 vCPUs (Intel Xeon).", "HSE06-D3(BJ) single point, with a search for lower electronic states (144 atoms): 18 s on one H200.", "search for low forms with the learned potential PET-MAD and D3(BJ) (152 atoms): 1,624 s on 16 vCPUs (AMD EPYC).", "HSE06-D3(BJ) single point, with a search for lower electronic states (152 atoms): 421 s on 16 vCPUs (AMD EPYC 9R45).", "a run of the DFT code that needed more memory (152 atoms): 1,837 s on 16 vCPUs (Intel Xeon).", "r²SCAN+rVV10 relaxation of a molecule in the DFT code, with the learned potential OrbMol-v2 choosing the steps, 2 runs (20 to 28 atoms): 26 to 39 s each on 16 vCPUs (AMD EPYC)."]}